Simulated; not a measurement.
{"formula": "Sm3GaO6", "space_group": "Cmc2_1", "property": "lattice thermal conductivity", "of": {"temperature_K": 300}, "method": {"name": "the phonons' Boltzmann equation with three-phonon, four-phonon and isotope scattering, and wave-like tunnelling between branches, on forces from r²SCAN", "program": "Our DFT code, phono3py 4.13 and FourPhonon 1.3, with our own scripts for the force constants", "known_error": "In our test of r²SCAN near 300 K on 44 crystals that are bonded in three dimensions, it lay typically 13% above single crystals' measured values and 50% above polycrystals', and one in ten was off by a factor of 2."}, "notes": ["The conductivity is a mean over directions, for the perfect lattice as it is at 0 K, whether or not that survives to this temperature.", "The force constants were fitted to the forces in 70 randomly displaced supercells, with Born charges found by perturbation theory in our DFT code with r²SCAN.", "The strongest bonds set the cubic forces' share, which says little of a loosely held atom.", "The carriers' medians are weighted by the heat that each mode carries, and that of the free path needn't be the product of the other two. These medians follow whichever modes still carry the heat, so more scattering can raise them.", "Branches are counted from the lowest at each wavevector.", "The phonons' mesh has 270 wavevectors, and a listed mode's share of the heat is that of all its equivalent wavevectors together. The modes nearest Γ also stand for the longer waves that the mesh misses, so their shares, and those of the lowest frequencies, depend on the mesh.", "Tunnelling between branches is in the conductivity, and is left out of the shares of the heat and of the medians.", "The 4f levels of Sm, which scatter phonons and hold heat in a real crystal, are left out.", "An element's sites are numbered in the order in which the structure lists them.", "Wavevectors q are in the reciprocal axes of the conventional cell.", "Our tests of these vibrations against measurement had no crystal with a partly filled 4f shell in the core.", "The remaining notes are on the crystal's structure and ground state.", "Sm is calculated as trivalent, with its 4f electrons held in the core, so their moment and levels are left out. Its PAW file is pslibrary's, regenerated with an added f projector that was set by agreement with VASP.", "Sm's empty 4f level may really lie below the conduction band, and narrow the gap.", "The gap in r²SCAN is usually too narrow, unless a real 4f level lies inside it."], "values": {"conductivity_W_per_m_K": 5.1, "conductivity_by_axis_W_per_m_K": {"a": 4.9, "b": 4.2, "c": 6.2}, "isotopically_pure_conductivity_W_per_m_K": 5.2, "conductivity_in_100_nm_grains_W_per_m_K": 3.1, "conductivity_by_axis_within_one_100_nm_grain_W_per_m_K": {"a": 2.9, "b": 2.6, "c": 3.8}, "frequency_below_which_heat_is_carried_in_100_nm_grains_cm-1": {"50%": 64, "90%": 183}, "percent_of_heat_by_the_lowest_three_branches_in_100_nm_grains": 65, "lattice_thermal_diffusivity_mm2_per_s": 2.2, "isochoric_heat_capacity_MJ_per_m3_K": 2.34, "heat_carriers": {"median_free_path_nm": 67, "median_speed_km_per_s": 2.7, "median_lifetime_ps": 19, "percent_of_heat_capacity_that_carries_half_the_heat": 0.5}, "frequency_below_which_heat_is_carried_cm-1": {"50%": 51, "90%": 136}, "percent_of_heat_by_frequency_cm-1": {"0 to 50": 49, "50 to 75": 26, "75 to 100": 10, "100 to 125": 4, "125 to 150": 4, "150 to 175": 2, "175 to 200": 1, "200 to 225": 1, "over 225": 4}, "percent_of_heat_by_branch": {"1": 20, "2": 33, "3": 25, "4": 5, "5": 2, "6": 1, "7 to 60": 15}, "modes_that_carry_the_most_heat": [{"branch": 3, "at": "q = (0, 0, 1/9)", "equivalent_wavevectors": 2, "frequency_cm-1": 41, "speed_km_per_s": 6.1, "lifetime_ps": 54, "percent_of_heat": 6.4}, {"branch": 2, "at": "q = (1/5, 0, 1/9)", "equivalent_wavevectors": 4, "frequency_cm-1": 33, "speed_km_per_s": 3.2, "lifetime_ps": 69, "percent_of_heat": 4.5}, {"branch": 3, "at": "q = (1/5, 0, 0)", "equivalent_wavevectors": 2, "frequency_cm-1": 42, "speed_km_per_s": 5.6, "lifetime_ps": 38, "percent_of_heat": 4.5}, {"branch": 2, "at": "q = (1/5, 1/3, 0)", "equivalent_wavevectors": 4, "frequency_cm-1": 39, "speed_km_per_s": 3.0, "lifetime_ps": 53, "percent_of_heat": 3.9}, {"branch": 3, "at": "q = (1/5, 0, 1/9)", "equivalent_wavevectors": 4, "frequency_cm-1": 55, "speed_km_per_s": 5.2, "lifetime_ps": 19, "percent_of_heat": 3.2}, {"branch": 3, "at": "q = (0, 1/3, 0)", "equivalent_wavevectors": 2, "frequency_cm-1": 55, "speed_km_per_s": 5.4, "lifetime_ps": 19, "percent_of_heat": 3.0}, {"branch": 2, "at": "q = (1/5, 1/3, 1/9)", "equivalent_wavevectors": 8, "frequency_cm-1": 42, "speed_km_per_s": 2.8, "lifetime_ps": 28, "percent_of_heat": 2.9}, {"branch": 3, "at": "q = (0, 1/3, 1/9)", "equivalent_wavevectors": 4, "frequency_cm-1": 65, "speed_km_per_s": 5.2, "lifetime_ps": 14, "percent_of_heat": 2.9}], "heat_capacity_weighted_anharmonic_linewidth_percent_of_frequency": 2.0, "cubic_forces_at_classical_thermal_displacements_percent_of_harmonic": 16, "four_phonon_percent_of_heat_carrying_phonons_scattering": 5, "tunnelling_percent_of_conductivity": 7}, "structure": {"cell": {"a": 9.072, "b": 11.37, "c": 5.527}, "sites": [["Sm", "4a", 0, 0.1034, 0], ["Sm", "8b", 0.1928, 0.3942, 0.0454], ["Ga", "4a", 0, 0.3077, 0.5782], ["O", "4a", 0, 0.2845, 0.2488], ["O", "4a", 0, 0.4591, 0.7121], ["O", "8b", 0.1554, 0.2386, 0.7489], ["O", "8b", 0.1597, 0.0142, 0.2742]], "relaxed_in": "r²SCAN", "starting_structure": "a measured one from the Crystallography Open Database"}, "ground_state": {"method": "r²SCAN", "program": "our DFT code", "energy_above_hull_meV_per_atom": 0, "magnetic_order_without_4f_moments": "none"}, "notes_on_the_results": {"notes": ["The conductivity would be 5% higher without four-phonon scattering, and unchanged in the relaxation-time approximation.", "Our own correction for the longest sound waves, which phono3py's mesh samples poorly, gives 18% of the conductivity.", "The grains' walls are taken to scatter every phonon. The conductivity in grains includes 0.35 W/(m K) of tunnelling, which was calculated again with the walls' scattering added to the modes' widths. The values by axis within one grain include tunnelling.", "Tunnelling isn't calculated again for the mean values without four-phonon scattering and with one isotope of each element, but is held at 0.35 W/(m K).", "By the fitted force constants, the lowest optical mode at Γ is 72 cm⁻¹, with 80% of its kinetic energy on Sm (62% on Sm2 and 18% on Sm1) and 13% on Ga; and the lowest mode of the waves that double the cell, at q = (1/2, 1/2, 0), is 60 cm⁻¹, with 83% of its kinetic energy on Sm (45% on Sm2 and 38% on Sm1) and 10% on O. A mode can be low because its atoms are heavy, so these shares needn't show which atom is held most loosely.", "A separate calculation of its harmonic spectrum, by frozen waves, found no imaginary mode at its own wavevectors."]}, "run_times": {"this_property": ["Drawing of randomly displaced supercells: 2 s on 4 vCPUs (AMD EPYC).", "Our DFT code, r²SCAN single point, 16 runs: from 5 s (80 atoms, 4 k-points) to 58 s (100 atoms, 2×2×2 k-mesh) on 16 vCPUs, summing to 5.2 min.", "Our DFT code, r²SCAN single point, 58 runs: from 11 s (60 atoms, 4 k-points) to 2.5 min (100 atoms, 2×2×2 k-mesh) on 4 vCPUs, summing to 43 min.", "Our DFT code, r²SCAN DFPT permittivity and Born charges with their ground state (20 atoms, 36 k-points, 96-point k-mesh for the field's response in a reduced basis): 12 min on 4 vCPUs (Intel Xeon Platinum 8488C).", "phono3py and FourPhonon, phonon Boltzmann transport with three-phonon scattering and randomly sampled four-phonon processes, after a fit of force constants to given forces (20 atoms, 270 three-phonon q-points): 5.1 min on 16 vCPUs (Intel Xeon).", "Together these used 6.4 vCPU-hours."]}}